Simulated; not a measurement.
{"material": "amorphous SiO₂/largely crystalline HfO₂ with an oxide layer of 75% Pr and 25% Zr", "family": "dipole layers between amorphous silica and largely crystalline hafnia", "design": {"dopant": "Zr", "codopant": "Pr", "share": 75}, "added_cations_1e14_per_cm2": {"Pr": 5.44, "Zr": 1.81}, "method": "Learned potentials made this structure. NEP89 quenched the two films, and PET-MAD relaxed them, and then, with every mass set to 25 u, melted the middle of the stack at 5000 K, held it at 3200 K for 4.5 ps, cooled it to 1400 K in 9 ps and then to 100 K, and relaxed it. r²SCAN in our DFT code at 500 eV (PAW, Γ point, dipole correction) then relaxed it for up to 12 steps, towards 0.12 eV/Å. Atoms tagged 0 stayed where the potentials put them, and those tagged 2 moved as one body. The undoped stacks' and crystalline oxides' values were calculated beforehand in our DFT code, with the same PAW files. A threshold shift is the vacuum step of a blank, which is the same stack with a layer of HfO₂, less this stack's. The learned potential is poor for open 4f shells, so it melted La in place of Pr, and only the DFT relaxation tells the two apart. There Pr is trivalent, with its 4f electrons held in the core, so their levels are left out of the gap.", "check_against_measurements": "This method missed its check: for six elements, differences between mean shifts were 0.32 V off, where 0.25 was allowed and predicting no change gives 0.44. That supports a large change's direction, and not its size. The other quantities are unchecked. No measured shift was compared for Pr. No measured shift was compared for Zr.", "limits": "There is no silicon channel, gate metal or fixed charge, and the layer was put at the interface by hand. The potentials have no explicit long-range electrostatics. PET-MAD's energies favour large dipoles more than r²SCAN's do, so it probably exaggerates differences between layers. The slab's free faces can set its gap. The melt's height is fixed by an assumed volume for each oxide, which the added thickness mostly repeats.", "note": "This is one small glass. Its step scatters from glass to glass by 0.6 to 1.2 V, depending on the layer, so only the mean of many is a prediction. A state's shares are as our DFT code divides it among the atoms, and another division would give other shares.", "caution": "Some of these results are doubtful; see the notes after them.", "zero_of_the_shifts": "The blank only adds HfO₂ to HfO₂, which should shift nothing, yet its vacuum step lies 0.26 ± 0.05 V from that of the stack with no layer, for an unknown cause. So the zero of these shifts is unsure by about that much, and those from the blank were mostly more negative than the measured ones.", "threshold_shift_of_all_cells_V": {"mean": -0.411, "standard_error": 0.062, "cells": 128, "mean_from_the_stack_with_no_layer": -0.146}, "r2SCAN": {"vacuum_step_hafnia_less_silica_eV": -1.773, "slab_gap_eV": 4.233, "highest_filled_state_shares": {"Si": 0.04, "O": 0.95, "Hf": 0.0, "Zr": 0.0, "Pr": 0.01}, "lowest_empty_state_shares": {"Si": 0.01, "O": 0.42, "Hf": 0.15, "Zr": 0.34, "Pr": 0.07}, "threshold_shift_V": -0.022, "largest_force_left_eV_per_angstrom": 0.104, "dopants": {"Pr": {"effective_coordination_number": 5.21, "oxygen_bond_angstrom": 2.396, "share_of_its_oxygens_on_Si": 0.43, "share_of_its_oxygens_on_Hf": 0.48}, "Zr": {"effective_coordination_number": 4.89, "oxygen_bond_angstrom": 2.061, "share_of_its_oxygens_on_Si": 0.36, "share_of_its_oxygens_on_Hf": 0.55}}, "Si_O_Si_bridges": 42, "oxygens_on_one_Si": 12, "O_O_bonds": 0}, "structure_from_the_learned_potentials": {"cell_angstrom": [10.5, 10.5, 29.0], "elements": "Si O O Si O O Si O O O O O O O O O O O Si Si O Si O O O O Si Si O O Si O O Si Si O Si O Si Si O O O O Si Si O O O O O O O Si Si O O O Si Si Si O O Si O O O Si O O O Si O O O O Hf O O O O Hf O O O O Hf O O O O O O Hf O Hf O O Hf O O O O Hf Hf Hf Hf Hf O Hf Hf Hf Hf O Hf Hf Hf O Hf O O O O Hf O Hf O O O O O O O O O O Hf O O Hf O Hf O O O O O Zr Pr O O Pr O O O Pr Pr Zr O Pr O O O Pr O", "tags": "001001101000110110010000100110111011001001111000011011011100100101110101111211211112112222121222212212221121211121221122111221112212122211222112111111111111111111111", "positions_angstrom": [[9.808, 4.388, 5.932], [6.827, 3.411, 7.726], [9.741, 7.138, 11.872], [0.954, 9.727, 6.38], [6.502, 7.398, 5.384], [4.916, 7.122, 9.812], [3.07, 4.542, 9.186], [2.878, 5.903, 8.288], [8.326, 7.606, 9.722], [0.759, 0.532, 5.394], [5.803, 4.938, 5.936], [9.678, 7.114, 7.387], [5.631, 6.472, 12.165], [4.783, 10.201, 10.912], [9.866, 4.404, 7.547], [2.775, 8.247, 9.02], [1.414, 0.348, 13.766], [4.779, 7.23, 7.221], [6.358, 0.833, 6.368], [9.298, 8.328, 10.813], [8.28, 4.0, 5.538], [10.03, 7.358, 5.824], [0.396, 3.266, 5.439], [7.738, 0.859, 7.266], [6.193, 4.912, 9.934], [0.888, 8.255, 5.698], [6.811, 3.658, 6.129], [0.433, 6.116, 11.363], [2.269, 9.69, 11.152], [4.859, 0.7, 7.084], [0.062, 4.255, 9.016], [1.755, 7.135, 11.3], [5.978, 1.293, 12.736], [3.263, 0.778, 7.518], [5.861, 3.573, 9.059], [3.693, 4.972, 10.673], [3.914, 7.117, 8.564], [10.159, 9.804, 7.402], [9.485, 1.83, 10.666], [6.037, 6.415, 6.579], [4.265, 3.652, 8.545], [0.269, 1.545, 11.621], [6.082, 2.426, 10.21], [1.641, 3.79, 9.096], [5.138, 5.83, 10.788], [0.844, 1.93, 6.244], [7.196, 6.24, 7.737], [6.655, 10.052, 5.386], [10.175, 5.834, 5.258], [2.908, 1.534, 11.826], [0.052, 5.664, 9.842], [2.39, 1.992, 6.807], [0.179, 8.714, 10.004], [3.363, 0.368, 10.704], [7.415, 8.677, 5.781], [0.659, 4.93, 12.372], [9.692, 3.214, 9.87], [3.142, 0.865, 9.156], [9.21, 0.554, 7.913], [8.287, 7.394, 8.156], [1.487, 1.587, 12.699], [6.299, 2.237, 5.523], [8.869, 8.301, 5.136], [1.762, 8.427, 10.269], [10.222, 1.77, 7.444], [8.152, 0.264, 15.284], [8.438, 9.411, 11.579], [6.659, 2.425, 11.771], [7.6, 8.695, 7.423], [9.169, 0.681, 9.535], [2.43, 9.941, 7.048], [7.911, 9.138, 15.581], [3.06, 3.64, 16.392], [1.561, 6.328, 14.828], [9.154, 5.328, 14.351], [6.264, 8.93, 23.852], [2.94, 3.927, 18.569], [2.676, 0.036, 20.154], [2.766, 8.933, 23.854], [1.173, 5.312, 18.141], [9.855, 5.323, 20.092], [9.792, 9.26, 18.288], [7.344, 2.477, 18.236], [4.51, 6.527, 21.85], [4.052, 8.219, 14.661], [6.549, 9.298, 16.533], [4.509, 2.529, 23.426], [9.762, 6.491, 23.811], [1.012, 9.252, 22.041], [2.762, 3.678, 23.864], [6.371, 7.661, 19.384], [6.26, 1.236, 23.797], [10.35, 3.591, 16.188], [2.763, 10.367, 22.321], [1.005, 1.282, 21.841], [6.264, 10.368, 22.324], [4.508, 1.277, 21.84], [1.0, 8.05, 18.154], [9.764, 10.371, 22.327], [9.764, 8.935, 23.859], [9.714, 2.631, 19.574], [4.513, 9.25, 22.035], [8.013, 1.28, 21.845], [4.514, 7.783, 23.431], [0.978, 1.466, 19.751], [8.11, 1.309, 19.714], [1.01, 2.529, 23.431], [6.243, 4.145, 17.521], [6.257, 3.678, 23.854], [1.038, 6.649, 19.688], [7.891, 6.413, 19.716], [10.024, 4.1, 18.141], [8.015, 7.784, 23.432], [2.847, 7.829, 19.901], [6.261, 5.118, 22.33], [2.761, 5.119, 22.336], [2.595, 9.274, 18.46], [6.223, 5.258, 20.228], [1.013, 7.786, 23.436], [9.76, 1.239, 23.802], [1.232, 2.76, 18.168], [4.238, 0.076, 18.076], [9.19, 8.63, 16.45], [9.762, 5.121, 22.337], [8.016, 6.53, 21.849], [4.639, 6.748, 19.666], [9.796, 0.08, 20.191], [6.258, 0.529, 20.186], [8.013, 4.004, 22.044], [8.017, 9.252, 22.039], [2.745, 5.308, 20.161], [2.763, 6.49, 23.807], [4.807, 2.886, 18.502], [2.758, 1.236, 23.792], [1.012, 4.005, 22.049], [6.266, 6.488, 23.802], [4.521, 9.443, 16.193], [7.45, 8.277, 14.302], [4.508, 4.001, 22.039], [8.011, 2.532, 23.431], [9.76, 3.68, 23.863], [4.429, 1.272, 19.686], [2.785, 2.531, 20.036], [1.008, 6.532, 21.853], [0.905, 0.152, 18.16], [4.516, 5.373, 18.152], [5.086, 0.787, 15.53], [6.931, 1.032, 16.643], [1.852, 8.638, 14.126], [8.048, 5.114, 18.037], [8.23, 2.038, 11.652], [4.906, 2.753, 14.304], [6.573, 2.898, 15.909], [2.46, 9.783, 16.179], [6.358, 3.757, 12.676], [3.568, 6.103, 16.063], [7.108, 5.867, 13.904], [0.432, 4.712, 14.399], [1.523, 2.83, 13.797], [1.496, 1.72, 16.047], [9.427, 7.791, 19.559], [4.004, 7.959, 17.588], [5.68, 5.208, 15.727], [6.33, 9.445, 12.32], [8.254, 0.119, 18.102]]}, "structure_after_r2SCAN": {"cell_angstrom": [10.5, 10.5, 29.0], "elements": "Si O O Si O O Si O O O O O O O O O O O Si Si O Si O O O O Si Si O O Si O O Si Si O Si O Si Si O O O O Si Si O O O O O O O Si Si O O O Si Si Si O O Si O O O Si O O O Si O O O O Hf O O O O Hf O O O O Hf O O O O O O Hf O Hf O O Hf O O O O Hf Hf Hf Hf Hf O Hf Hf Hf Hf O Hf Hf Hf O Hf O O O O Hf O Hf O O O O O O O O O O Hf O O Hf O Hf O O O O O Zr Pr O O Pr O O O Pr Pr Zr O Pr O O O Pr O", "tags": "001001101000110110010000100110111011001001111000011011011100100101110101111211211112112222121222212212221121211121221122111221112212122211222112111111111111111111111", "positions_angstrom": [[9.808, 4.388, 5.932], [6.827, 3.411, 7.726], [9.897, 7.086, 11.865], [0.954, 9.727, 6.38], [6.502, 7.398, 5.384], [4.927, 7.055, 9.788], [3.053, 4.524, 9.156], [2.878, 5.903, 8.288], [8.343, 7.562, 9.738], [0.759, 0.532, 5.394], [5.803, 4.938, 5.936], [9.678, 7.114, 7.387], [5.62, 6.398, 12.092], [4.818, 9.952, 10.73], [9.866, 4.404, 7.547], [2.794, 8.252, 8.958], [1.288, 0.027, 13.507], [4.779, 7.23, 7.221], [6.358, 0.833, 6.368], [9.369, 8.255, 10.807], [8.28, 4.0, 5.538], [10.03, 7.358, 5.824], [0.396, 3.266, 5.439], [7.738, 0.859, 7.266], [6.192, 4.808, 9.947], [0.888, 8.255, 5.698], [6.811, 3.658, 6.129], [0.498, 6.004, 11.273], [2.292, 9.586, 11.1], [4.859, 0.7, 7.084], [0.058, 4.22, 8.993], [1.82, 7.047, 11.212], [6.014, 0.981, 12.527], [3.263, 0.778, 7.518], [5.852, 3.504, 9.036], [3.658, 4.94, 10.647], [3.914, 7.117, 8.564], [10.159, 9.804, 7.402], [9.46, 1.796, 10.609], [6.037, 6.415, 6.579], [4.265, 3.652, 8.545], [0.307, 1.409, 11.417], [6.085, 2.261, 10.073], [1.634, 3.762, 9.058], [5.118, 5.746, 10.739], [0.844, 1.93, 6.244], [7.196, 6.24, 7.737], [6.655, 10.052, 5.386], [10.175, 5.834, 5.258], [3.003, 1.328, 11.802], [0.042, 5.658, 9.76], [2.39, 1.992, 6.807], [0.208, 8.646, 9.94], [3.445, 0.198, 10.624], [7.415, 8.677, 5.781], [0.787, 4.736, 12.146], [9.676, 3.19, 9.838], [3.154, 0.838, 9.149], [9.21, 0.554, 7.913], [8.287, 7.394, 8.156], [1.481, 1.293, 12.509], [6.299, 2.237, 5.523], [8.869, 8.301, 5.136], [1.778, 8.355, 10.196], [10.222, 1.77, 7.444], [7.953, -0.328, 14.807], [8.565, 9.352, 11.599], [6.612, 2.2, 11.644], [7.6, 8.695, 7.423], [9.103, 0.64, 9.517], [2.43, 9.941, 7.048], [7.724, 8.582, 15.224], [2.875, 3.044, 16.011], [1.304, 5.972, 14.619], [9.018, 4.804, 13.822], [6.038, 8.261, 23.369], [2.723, 3.328, 18.156], [2.457, -0.596, 19.692], [2.54, 8.264, 23.371], [0.949, 4.755, 17.674], [9.627, 4.682, 19.625], [9.597, 8.675, 17.869], [7.082, 1.886, 17.836], [4.284, 5.858, 21.367], [3.844, 7.632, 14.305], [6.35, 8.77, 16.146], [4.283, 1.86, 22.943], [9.536, 5.822, 23.328], [0.786, 8.583, 21.558], [2.536, 3.009, 23.38], [6.156, 7.06, 18.981], [6.034, 0.568, 23.314], [10.126, 3.042, 15.785], [2.537, 9.698, 21.838], [0.779, 0.613, 21.358], [6.038, 9.699, 21.841], [4.282, 0.608, 21.357], [0.785, 7.484, 17.714], [9.538, 9.702, 21.844], [9.538, 8.266, 23.376], [9.471, 1.994, 19.133], [4.287, 8.581, 21.552], [7.787, 0.612, 21.362], [4.288, 7.114, 22.948], [0.747, 0.86, 19.296], [7.876, 0.68, 19.234], [0.784, 1.86, 22.948], [5.995, 3.573, 17.161], [6.031, 3.009, 23.371], [0.804, 6.055, 19.218], [7.67, 5.804, 19.246], [9.797, 3.512, 17.734], [7.789, 7.115, 22.948], [2.611, 7.212, 19.444], [6.035, 4.449, 21.847], [2.535, 4.45, 21.853], [2.376, 8.69, 18.001], [6.02, 4.604, 19.722], [0.787, 7.117, 22.953], [9.534, 0.57, 23.318], [0.991, 2.222, 17.794], [3.995, -0.469, 17.605], [8.974, 8.012, 16.065], [9.536, 4.452, 21.854], [7.79, 5.861, 21.366], [4.407, 6.168, 19.226], [9.565, -0.576, 19.716], [6.034, -0.138, 19.702], [7.787, 3.335, 21.561], [7.791, 8.583, 21.555], [2.503, 4.685, 19.722], [2.537, 5.822, 23.324], [4.582, 2.306, 18.111], [2.532, 0.567, 23.309], [0.786, 3.336, 21.566], [6.04, 5.819, 23.318], [4.325, 8.91, 15.768], [7.277, 7.72, 13.956], [4.282, 3.332, 21.556], [7.785, 1.863, 22.948], [9.534, 3.012, 23.38], [4.214, 0.659, 19.229], [2.563, 1.892, 19.594], [0.782, 5.863, 21.37], [0.687, -0.412, 17.688], [4.258, 4.798, 17.744], [4.892, 0.22, 15.054], [6.742, 0.505, 16.16], [1.659, 8.176, 13.73], [7.825, 4.533, 17.565], [8.23, 2.047, 11.618], [4.595, 2.308, 13.99], [6.359, 2.367, 15.527], [2.264, 9.23, 15.782], [6.066, 3.478, 12.506], [3.339, 5.63, 15.708], [6.894, 5.369, 13.733], [0.287, 4.306, 14.112], [1.525, 2.523, 13.593], [1.304, 1.224, 15.677], [9.229, 7.154, 19.103], [3.84, 7.407, 17.191], [5.391, 4.628, 15.364], [6.397, 9.153, 12.161], [8.109, -0.412, 17.579]]}, "notes_on_the_results": {"known_limit": "Where our DFT code holds a lanthanide's 4f shell in the core, it uses pslibrary's PAW files with an added f projector. That projector was set by agreement with VASP, so a repeat in VASP isn't wholly independent. "}, "run_times": ["melt and quench of 2 cells with the learned potential PET-MAD, 64 runs (165 atoms): 2,134 to 5,197 s each on 4 vCPUs (AMD EPYC, Intel Xeon).", "r²SCAN relaxation in our DFT code, 128 runs (165 atoms): 143 to 984 s each on 16 vCPUs (AMD EPYC, Intel Xeon).", "HSE06 single point in our DFT code, 4 runs (165 atoms): 661 to 1,002 s each on 16 vCPUs (AMD EPYC, Intel Xeon)."]}